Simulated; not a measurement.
{"formula": "CsHf2(AsO4)3", "space_group": "R-3c", "property": "spin–orbit splittings at the band edges", "method": {"name": "r²SCAN with spin–orbit coupling", "program": "dft", "known_error": "In our tests on 11 semiconductors with no atom heavier than tellurium, r²SCAN's split-off energies were typically 5% under the measured ones (in Carrier and Wei, arXiv:cond-mat/0403409), while its gaps are usually too narrow, and its spin splittings have had only one test against measurement (Sakano et al., arXiv:1205.3005)."}, "notes": ["The bands, and so the gap, were made self-consistent with spin–orbit coupling, with no atom moved.", "The crystal has an inversion, which with time reversal keeps every level twofold, so no band's spins are split.", "The remaining notes are on the crystal's structure and ground state.", "The gap in r²SCAN is typically 20 to 30% too narrow, by our tests."], "structure": {"cell": {"a": 8.869, "c": 25.742}, "sites": [["Cs", "6b", 0, 0, 0], ["Hf", "12c", 0, 0, 0.1514], ["As", "18e", 0.2763, 0, 0.25], ["O", "36f", 0.0317, 0.1993, 0.8964], ["O", "36f", 0.0751, 0.2136, 0.1995]], "relaxed_in": "r²SCAN", "starting_structure": "a calculated one from the Materials Cloud three-dimensional crystals database, as copied in the data set Massive Atomic Diversity"}, "values": {"r²SCAN_gap_without_the_coupling_eV": 5.27, "r²SCAN_gap_with_the_coupling_eV": 5.27, "valence_top_at": "Γ", "conduction_bottom_at": "Γ", "valence_spin_splitting_meV": 0, "valence_spin_splitting_coefficient_α_eV_Å": 0, "conduction_spin_splitting_meV": 0, "conduction_spin_splitting_coefficient_α_eV_Å": 0}, "ground_state": {"method": "r²SCAN", "program": "dft", "energy_above_hull_meV_per_atom": 0, "magnetic_order": "none"}, "notes_on_the_results": {"notes": ["Without the coupling, neither edge is a threefold level that lies clear of the other bands, so no split-off energy is given."]}, "run_times": {"this_property": ["r²SCAN+SOC single point with band energies (36 atoms, 16 k-points, with a search for the band edges over many further k-points): 27 s on 16 vCPUs (AMD EPYC)."]}}